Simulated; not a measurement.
{"formula": "WCrCo2", "space_group": "P4/mmm", "property": "altermagnetism and spin splitting", "method": {"name": "r²SCAN", "program": "dft", "known_error": "Its classing of a given order agreed with a second analysis for all 137 antiferromagnets in our tests, so it is as sure as the calculated order and structure."}, "notes": ["The values leave out spin–orbit coupling.", "The remaining notes are on the crystal's structure and ground state.", "r²SCAN puts the magnetic metals Cr, Fe and Co too low in energy beside many of their compounds, so one that has been made can seem unstable, most of all where that element is among its competing phases.", "r²SCAN can give a metal moments that are too large, or that the real one lacks, and can choose the wrong order."], "values": {"is_altermagnet": false, "largest_spin_moment_within_a_sphere_μB": 1.46, "best_other_order_less_best_altermagnet_meV_per_magnetic_atom": -4.8}, "structure": {"cell": {"a": 3.625, "c": 3.602}, "sites": [["W", "1a", 0, 0, 0], ["Cr", "1c", 0.5, 0.5, 0], ["Co", "2e", 0, 0.5, 0.5]], "relaxed_in": "r²SCAN", "starting_structure": "a calculated one from the Alexandria database"}, "ground_state": {"method": "r²SCAN", "program": "dft", "energy_above_hull_meV_per_atom": 225, "magnetic_order": "antiferromagnetic"}, "notes_on_the_results": {"notes": ["In the calculated order, spins are opposed in all of the Cr–Cr pairs at 3.60 Å and in all at 3.63 Å. The real crystal's pattern can be another.", "It isn't an altermagnet, since a translation takes one spin's atoms to the other's, which makes the two spins' bands the same at every k-point. Of the orders that were searched, the best altermagnet lies 4.8 meV per Cr higher. That compares the best order of each sort on the structure and k-points of the search's rougher runs, and so leaves out what each gains by relaxing."]}}